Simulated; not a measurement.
{"formula": "Sc4SiC2S", "space_group": "P-6m2", "property": "optical response and colour of a metal", "method": {"name": "r²SCAN", "program": "dft", "known_error": "In our tests on 21 metals, its reflectance near 633 nm missed the measured one by 4 percentage points in the median, but by 19 to 28 in copper, TiN and AuAl₂, and in an earlier test by 38 in VN."}, "notes": ["The spectrum is that of independent particles, without local fields or spin–orbit coupling. The free electrons' damping isn't calculated, but taken as 0.1 eV. The transitions between bands are smeared by 0.1 eV, and their lifetimes, which would smooth peaks and dips, are left out.", "A reflectance is a flat surface's at normal incidence, and the colour is that of its mirror reflection in daylight. They and ε are means over polarisations. The film is free-standing and has that mean ε, and the sunlight is AM1.5G. The sphere is far smaller than the wavelength, and a value for a range is a mean over photon energy. The dip is the lowest clear local minimum from 390 to 750 nm, and its place is only rough.", "The lowest plasmon is taken as the first energy at which ε₁ rises through zero with an ε₂ under 2, or under 5 if that zero is sharp. The strongest peak of energy loss can lie far higher."], "structure": {"cell": {"a": 3.379, "c": 12.912}, "sites": [["Sc", "2g", 0, 0, 0.3626], ["Sc", "2h", "1/3", "2/3", 0.1723], ["Si", "1a", 0, 0, 0], ["C", "2i", "2/3", "1/3", 0.2667], ["S", "1d", "1/3", "2/3", 0.5]], "relaxed_in": "r²SCAN", "starting_structure": "a calculated one from the Open Quantum Materials Database"}, "values": {"unscreened_plasma_energy_of_free_electrons_eV": 3.51, "least_unscreened_plasma_energy_over_polarisations_eV": 0.08, "polarisation_of_plasmon_and_onset": "across c", "lowest_plasmon_eV": 0.92, "interband_onset_eV": 0.97, "width_of_clear_window_above_plasmon_eV": 0.06, "reflectance_percent": {"450 nm": 37, "550 nm": 46, "633 nm": 46, "650 nm": 46}, "permittivity_at_633_nm": {"ε1": 5.6, "ε2": 14}, "dip_in_reflectance": {"wavelength_nm": 460, "reflectance_percent": 36}, "interband_ε2": {"0.5 eV": 0.0, "0.75 eV": 0.16, "1 eV": 1.6, "1.25 eV": 11, "1.5 eV": 16, "2 eV": 14, "3 eV": 9.5, "5 eV": 8.1}, "colour_CIELAB": {"L*": 73, "a*": -2, "b*": 8, "C*": 8}, "sunlight_absorbed_by_an_opaque_piece_percent": 55, "daylight_through_a_10_nm_film_percent": 34, "width_of_hyperbolic_range_eV": 0.57, "absorption_of_a_small_sphere_in_water_um2_per_um3": {"400 to 700 nm": 18, "700 to 1350 nm": 4.5}, "mean_interband_ε2_from_800_to_2500_nm": 6.0}, "ground_state": {"method": "r²SCAN", "program": "dft", "energy_above_hull_meV_per_atom": 71, "magnetic_order": "none"}, "notes_on_the_results": {"notes": ["The free electrons' plasma energy is 3.51 eV (4.3 across c and 0.1 along c). The plasmon is given for light polarised across c, where the crystal conducts best. With the transitions between bands, the lowest plasmon lies at 0.92 eV, where that polarisation's ε₁ rises through zero and ε₂, with the free electrons' part, is 2.6. With such a loss a zero counts only if its width is under a fifth of its energy, and this one's width is 0.07 eV, which depends on the assumed damping. By axis, the lowest plasmons are: 0.92 eV across c and none under 8 eV (a zero at 5.81 eV is too damped) along c.", "Up to 8 eV, the mean ε₂ of the transitions between bands has local peaks of 16 at 1.5 eV and 9.1 at 4.5 eV. For light polarised across c, the ε₂ of the transitions between bands first reaches 1 at 0.97 eV. It stays under 1 from the plasmon up to 0.97 eV, which is a clear window of 0.06 eV, less than the transitions are smeared by.", "At 633 nm, depending on the polarisation, it reflects 48% across c and 41% along c, a contrast of 8 points by the unrounded values.", "Between 0.5 and 5 eV, a small sphere of it in water absorbs with its most prominent peak at 0.87 eV, where its cross-section for each volume is 22 μm² per μm³ and ε is −3.5 + 2.9i for the polarisation that absorbs most. By 5 eV that cross-section has risen further, to 45. The sphere's plasmon needs ε₁ near −3.5 and a small ε₂.", "From 0.3 eV, the lowest energy that is looked at, to 0.87 eV the crystal is hyperbolic: ε₁ is negative for one polarisation and positive for another, and in both larger in size than ε₂. The loss matters least at 0.57 eV, where ε is −38 + 9.7i across c and 16 + 0.05i along c. Its upper end is set by the negative ε₁, and just beyond it ε is −2.7 + 2.8i across c."]}, "run_times": {"this_property": ["r²SCAN single point with independent-particle optics (8 atoms, 676 k-points, 91 bands, k·p interpolation between the k-points): 60 s on 4 vCPUs (AMD EPYC)."]}}